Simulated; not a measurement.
{"formula": "Fr2KTlBr6", "space_group": "Fm-3m", "property": "relaxed structure and formation energy", "method": {"name": "r²SCAN+rVV10", "program": "dft", "known_error": "On compounds with a large volume per atom in our tests, it missed measured formation enthalpies by 0.06 eV per atom and volumes by 1.7% on average."}, "notes": ["A learned potential took the relaxation's first steps, and DFT finished it. No distortion of lower symmetry was looked for, except any that an order of spins or orbitals brings, so the crystal may be unstable against one.", "The values with spin–orbit coupling rest on a further run, with no atom moved. All the others leave it out.", "The hull is built from a list of measured and predicted phases of these elements, in the same method. Most of those were relaxed by a learned potential and then loosely by DFT, which in a few left the potential's cell as it was.", "Our list of phases has no other structure of this formula, so none was compared.", "Nearly all the compounds of Fr from which the hull is built are copies of like elements' compounds, so a missing competing phase is likelier than usual.", "Francium has no stable isotope, so this crystal is radioactive.", "The gap of a halide in r²SCAN+rVV10 is typically 25 to 35% too narrow, by our tests."], "structure": {"cell": {"a": 11.584}, "sites": [["Fr", "8c", 0.25, 0.25, 0.25], ["K", "4a", 0, 0, 0], ["Tl", "4b", 0.5, 0.5, 0.5], ["Br", "24e", 0.264, 0, 0]], "relaxed_in": "r²SCAN+rVV10", "before_relaxation": {"source": "a guess, made by putting other elements into another crystal's structure, with its cell estimated from like compounds, by learned potentials and a fit to DFT's volumes", "space_group": "Fm-3m", "cell": {"a": 11.786}, "sites": [["Fr", "8c", 0.25, 0.25, 0.25], ["K", "4a", 0, 0, 0], ["Tl", "4b", 0.5, 0.5, 0.5], ["Br", "24e", 0.2644, 0, 0]]}}, "values": {"formation_energy_eV_per_atom": -1.462, "energy_above_hull_meV_per_atom": 21, "band_gap_eV": 1.89, "gap_is_direct": true, "least_direct_gap_eV": 1.89, "density_g_per_cm3": 4.99, "volume_Å3_per_atom": 38.86, "magnetic_order": "none", "formation_energy_with_spin_orbit_eV_per_atom": -1.453, "band_gap_with_spin_orbit_eV": 1.81, "least_direct_gap_with_spin_orbit_eV": 1.81, "dimensions_of_bonding": 3, "is_polar": false, "nearest_neighbours_Å": {"Tl–Br": 2.73, "K–Br": 3.06, "Fr–Br": 4.1}, "neighbours": {"Fr": "12 Br at 4.10 Å [FrBr₁₂ cuboctahedron]", "K": "6 Br at 3.06 Å [KBr₆ octahedron]", "Tl": "6 Br at 2.73 Å [TlBr₆ octahedron]", "Br": "1 Tl at 2.73 Å, 1 K at 3.06 Å and 4 Fr at 4.10 Å"}, "lowest_mixture_of_other_formulas": [{"formula": "Fr3Tl2Br9", "space_group": "R-3c", "share_of_atoms": 0.7, "formation_energy_eV_per_atom": -1.268, "structure_is_by_analogy": true}, {"formula": "KBr", "space_group": "Fm-3m", "share_of_atoms": 0.2, "formation_energy_eV_per_atom": -1.979, "structure_is_from": "the Materials Project"}, {"formula": "FrBr", "space_group": "Pm-3m", "share_of_atoms": 0.1, "formation_energy_eV_per_atom": -1.992, "structure_is_by_analogy": true}], "energy_above_that_mixture_meV_per_atom": 21}, "notes_on_the_results": {"notes": ["The formation energy is relative to bcc Fr (a calculated form, as the solid has never been made), bcc K, hcp Tl and solid Br₂.", "The relaxed crystal is itself among the listed phases, one built by analogy with a form of Cs₂KTlBr₆.", "No moments survive from a start with parallel spins.", "The band gap is direct, at Γ."]}, "run_times": {"relaxation_and_ground_state": ["The learned potential PET-MAD, first guess at the structure, which DFT may not use (10 atoms): 12 s on 4 vCPUs (Intel Xeon).", "r²SCAN+rVV10 single point, 2 runs (10 atoms): 14 s (16 k-points) and 37 s (3×3×3 k-mesh, spin-polarised) on 4 vCPUs (Intel Xeon).", "r²SCAN+rVV10 relaxation (10 atoms, 3×3×3 k-mesh, 5 steps): 59 s on 4 vCPUs (Intel Xeon).", "r²SCAN+rVV10 relaxation (10 atoms, 5×5×5 k-mesh, 2 steps): 10 s on 16 vCPUs (Intel Xeon).", "r²SCAN+rVV10 single point with band energies, 2 runs (10 atoms, 3×3×3 k-mesh): 16 s (bands at 2 k-points) and 23 s (bands at 22 k-points) on 4 vCPUs (Intel Xeon).", "r²SCAN+rVV10+SOC single point with band energies (10 atoms, 16 k-points, bands at 6 k-points): 39 s on 16 vCPUs (Intel Xeon).", "Together these used 24 vCPU-minutes."]}}